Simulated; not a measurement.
{"formula": "IrAgGa4", "space_group": "Cmmm", "property": "orbital make-up of the electronic states", "method": {"name": "r²SCAN, with Löwdin's projections of the states", "program": "our DFT code", "known_error": "In our tests on 61 crystals, our DFT code and VASP agreed within 0.05 eV on a centre and 1 point on a share nine times in ten, but another choice of orbitals often changes a share by 10 to 60% of itself, and typically moves a centre by 0.1 eV, or by 0.3 for an early metal's d and 0.7 for a metal's p."}, "notes": ["Our DFT code projects the states on free atoms' orbitals, made orthogonal by Löwdin's method, and our own script averages over energy, so counts and shares are approximate.", "A shell's centre is the mean energy of the middle 80% of its filled states, over all its element's atoms, and its marks are the means around their 10% and 90% points. Its count includes its share of the bonds, so a formally empty shell has one too.", "Energies are from the Fermi level, and states are counted down to −12 eV, or −17 for Ga 4s and Ga 4p. A shell may have gaps between its marks, so its centre is a mean and needn't be a level. Weight in a distant band can pull a mark far out, and the centre too.", "Densities of states are of both spins, and are converged to about 5%, except beside narrow peaks and in dips. Those at the Fermi level are averaged over about 0.1 eV, so beside a steep edge they take in its tail.", "The rest of the states lies in shells that aren't named, such as most elements' outer s, or in no orbital, as between the atoms. Most metals' empty p shells aren't projected on, so their neighbours' counts and shares take in part of that weight.", "These states are calculated without spin–orbit coupling, which would split Ir 5d."], "values": {"filled_shells": {"Ir 5d": {"electrons_per_atom": 8.1, "centre_eV": -3.35, "lower_mark_eV": -6.2, "upper_mark_eV": -1.4}, "Ag 4d": {"electrons_per_atom": 9.7, "centre_eV": -5.49, "lower_mark_eV": -6.8, "upper_mark_eV": -4.3}, "Ga 4s": {"electrons_per_atom": 1.1, "centre_eV": -6.72, "lower_mark_eV": -9.8, "upper_mark_eV": -2.0}, "Ga 4p": {"electrons_per_atom": 2.1, "centre_eV": -3.89, "lower_mark_eV": -8.5, "upper_mark_eV": -0.7}}, "states_at_the_fermi_level_per_eV_per_atom": 0.24, "mean_states_per_eV_per_atom_in_ranges_from_the_fermi_level": {"−1.5 to 0 eV": 0.35, "−0.3 to 0 eV": 0.26, "0 to 0.3 eV": 0.23, "0 to 1.5 eV": 0.31}, "shares_at_the_fermi_level_percent": {"Ga 4p": 63, "Ir 5d": 15, "Ga 4s": 10, "Ag 4d": 3, "the rest": 8}, "states_at_the_fermi_level_per_eV_per_atom_of_its_element": {"Ir 5d": 0.22, "Ag 4d": 0.045, "Ga 4s": 0.037, "Ga 4p": 0.23}}, "structure": {"cell": {"a": 6.58, "b": 11.073, "c": 2.882}, "sites": [["Ir", "2a", 0, 0, 0], ["Ag", "2b", 0.5, 0, 0], ["Ga", "8q", 0.225, 0.1398, 0.5]], "relaxed_in": "r²SCAN", "starting_structure": "a calculated one from the Alexandria database"}, "ground_state": {"method": "r²SCAN", "program": "our DFT code", "energy_above_hull_meV_per_atom": 97, "magnetic_order": "none"}, "notes_on_the_results": {"notes": ["Within 1.5 eV of the Fermi level the density of states, per eV and atom and averaged over about 0.1 eV, is highest (0.44) at the lower end of that range. Within 1.5 eV of the Fermi level it is lowest (0.22) at +0.35 eV."]}, "run_times": {"this_property": ["Our DFT code, r²SCAN single point with density of states (6 atoms, 588 k-points, 3,312-point k-mesh for the density of states): 22 s on 16 vCPUs (AMD EPYC)."]}}